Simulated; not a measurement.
{"formula": "LaFe5As3", "space_group": "Cmcm", "property": "magnetocrystalline anisotropy and orbital moments", "method": {"name": "r²SCAN with spin–orbit coupling, in the projected form, by second variation, summed by tetrahedra, without the spins' canting", "program": "dft", "known_error": "On 20 ferromagnetic metals in our tests, given their measured structures and orders, it had the measured easy direction for 16 and the anisotropy constant within a factor of two for 10, but another order can reverse its sign. r²SCAN has no unique form for spins that can tilt. On 60 random magnets with small cells, in the DFT code but with smearing, older PAW data and coarser k-meshes, the spin–orbit part in its multicollinear form, which we trust less, differed from the projected form's by a median of 21%, and had the other sign for 6."}, "notes": ["These values belong to the calculated collinear order, which may well not be the real one, and another order would have others.", "The anisotropy field is 2K/M, the magnetic hardness is √(K/μ₀M²), and the bound on the energy product is for a coercivity as large as that field.", "The anisotropy is for 0 K, and includes the dipolar energy. We haven't tested the orbital moments against measurements.", "An element's sites are numbered as they come in the structure.", "The remaining notes are on the crystal's structure and ground state.", "r²SCAN puts the magnetic metals Cr, Fe and Co too low in energy beside many of their compounds, so one that has been made can seem unstable, most of all where that element is among its competing phases.", "r²SCAN can give a metal moments that are too large, or that the real one lacks, and can choose the wrong order."], "values": {"anisotropy_constant_MJ_per_m3": 0.33, "anisotropy_energy_meV_per_magnetic_atom": 0.06, "easy_axis": "a", "hard_axis": "b", "direction_is_clear_of_the_k_point_error": true, "anisotropy_field_T": 0.78, "magnetic_hardness_parameter": 0.6, "bound_on_the_energy_product_kJ_per_m3": 232, "spin_magnetisation_T": 1.08, "orbital_moments_μB": {"spins along a": {"La": -0.018, "Fe1": 0.066, "Fe2": 0.063, "Fe3": 0.07, "As1": -0.002}, "spins along c": {"La": -0.015, "Fe1": 0.057, "Fe2": 0.065, "Fe3": 0.073, "As1": -0.002}}}, "structure": {"cell": {"a": 3.857, "b": 12.366, "c": 12.144}, "sites": [["La", "4c", 0, 0.1512, 0.25], ["Fe", "4a", 0, 0, 0], ["Fe", "8f", 0, 0.188, 0.554], ["Fe", "8f", 0, 0.4308, 0.142], ["As", "4c", 0, 0.8657, 0.25], ["As", "8f", 0, 0.3828, 0.5592]], "relaxed_in": "r²SCAN", "starting_structure": "a guess, made by putting other elements into a known structure and scaling its cell"}, "ground_state": {"method": "r²SCAN", "program": "dft", "energy_above_hull_meV_per_atom": 60, "magnetic_order": "ferromagnetic"}, "notes_on_the_results": {"notes": ["Spin–orbit coupling is added to the collinear state by second variation. In r²SCAN the spin moments within atomic spheres are La −0.06, Fe1 2.71, Fe2 2.73, Fe3 2.83 μB.", "The easiest direction is a. Spins along c cost 0.060 meV per magnetic atom more, and along b, the hardest, 0.124. The barrier between the first two is K = 0.334 MJ/m³, to within about 0.012 from the k-points and how they are summed.", "In meV per magnetic atom, the energy along c less that along a is made of +0.0359 from spin–orbit coupling in second variation with smearing, +0.0018 from removing the smearing and +0.0228 from the dipolar fields between the atoms (without a sample's shape). Half the change in each element's spin–orbit energy is La +0.0140, Fe −0.0138, As +0.0352. That splits what two elements cause together equally between them, and would add up to the first part if second order were exact.", "Orbital moments are means over a site's atoms, projected on orthogonalised (Löwdin) atomic orbitals, in second variation, and positive where parallel to the atom's spin.", "The dipolar part is summed over the spin density of the run without spin–orbit coupling. It leaves out each atom's field on itself, taking an atom to be all the points that lie nearest to it. With touching spheres as the atoms, it would be +0.0226 meV per magnetic atom, in place of +0.0228.", "In its projected form, r²SCAN sees the spin density only along the direction that is being tested, so a tilt of the spins away from that direction has no exchange field. Symmetry lets the spins cant when they lie along some of these directions. The projected form leaves out the energy of that canting, which can exceed the whole anisotropy, and reverse its sign.", "The finest k-mesh has 1,440 points. The directions' energies are summed on it by tetrahedra, which have no smearing but converge more slowly with the k-mesh. The density, the spin and orbital moments and the elements' shares have a Gaussian smearing of 0.1 eV. The PAW data and the cutoff, of 561 eV, are the defaults of the DFT code."]}, "run_times": {"this_property": ["r²SCAN single point (18 atoms, 180 k-points, spin-polarised): 51 s on 8 vCPUs (Intel Xeon).", "NumPy and SciPy, dipolar sum over the spin density: 12 s on 8 vCPUs (Intel Xeon).", "r²SCAN single point with force-theorem magnetic anisotropy, continued from the converged state (18 atoms, 180 k-points, 1,440-point k-mesh for the non-self-consistent bands, spin-polarised): 10 min on 8 vCPUs (Intel Xeon).", "Together these used 90 vCPU-minutes."]}}